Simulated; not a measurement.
{"formula": "KNdTe4", "space_group": "P4/nbm", "property": "effective masses", "method": {"name": "r²SCAN+rVV10 without spin–orbit coupling or phonons, as the bare bands' conductivity masses, averaged over each edge's carriers at 300 K", "program": "Our DFT code and BoltzTraP2 26.3.1"}, "notes": ["A carrier's mass is the harmonic mean over directions.", "The distance to the next band is the least at one k-point, among the states within 0.1 eV of the edge.", "Spin–orbit coupling on its heavy atoms can change the masses markedly.", "Real 4f levels, which are left out, can lie within the gap, and then take the place of a band edge.", "Coordinates of k are in the reciprocal axes of the conventional cell.", "The remaining notes are on the crystal's structure and ground state.", "Nd is calculated as trivalent, with its 4f electrons held in the core, so their moment and levels are left out. Its PAW file is pslibrary's, regenerated with an added f projector that was set by agreement with VASP.", "Without spin–orbit coupling, a narrow gap in r²SCAN+rVV10 of a compound of Sb, Te, Hg or Tl can be too wide as well as too narrow.", "The ground state's values with spin–orbit coupling are our DFT code's without it, plus the changes that VASP finds in r²SCAN, since our DFT code can't add it with our PAW files that hold 4f electrons in the core."], "caution": "Some of these results are doubtful; see the notes after them.", "values": {"electron_mass_mₑ": 0.53, "electron_masses_by_direction_mₑ": {"in the ab plane": 0.36, "along c": 6.6}, "electron_density_of_states_mass_mₑ": 2.5, "effective_density_of_conduction_states_at_300_K_per_cm3": 9.7e+19, "conduction_bottom_at": "near k = (0.29, 0.29, 0)", "distance_to_the_next_conduction_band_eV": 0.2, "hole_mass_mₑ": 0.39, "hole_masses_by_direction_mₑ": {"in the ab plane": 0.26, "along c": 15}, "hole_density_of_states_mass_mₑ": 0.78, "effective_density_of_valence_states_at_300_K_per_cm3": 1.7e+19, "valence_top_at": "Γ", "distance_to_the_next_valence_band_eV": 0.69}, "structure": {"origin_choice": 2, "cell": {"a": 6.921, "c": 8.686}, "sites": [["K", "2a", 0.25, 0.25, 0], ["Nd", "2b", 0.25, 0.25, 0.5], ["Te", "8m", 0.1073, 0.8927, 0.2807]], "relaxed_in": "r²SCAN+rVV10", "starting_structure": "a measured one from the Crystallography Open Database"}, "ground_state": {"method": "r²SCAN+rVV10", "program": "our DFT code", "energy_above_hull_meV_per_atom": 0, "magnetic_order_without_4f_moments": "none"}, "notes_on_the_results": {"notes": ["The gap of these bands, 0.43 eV, is well under HSE06's with spin–orbit coupling, 0.72, so a light band's mass is probably too light."], "on_the_method": {"known_error": "These bands' gap is far from HSE06's, which our tests don't cover, and a light band's mass can then be off by a factor of two or more."}}, "run_times": {"this_property": ["Our DFT code, r²SCAN+rVV10 single point with band energies, 6 runs (12 atoms, 64 k-points): from 9 s (bands at 24 k-points) to 27 s (bands at 320 k-points) on 16 vCPUs (AMD EPYC), summing to 1.9 min.", "Our DFT code, r²SCAN+rVV10 single point with band energies (12 atoms, 64 k-points, bands at 1 k-point): 12 s on 4 vCPUs (AMD EPYC).", "BoltzTraP2, band interpolation and Boltzmann transport (12 atoms, 5 bands, 627 irreducible k-points): 11 s on 4 vCPUs (AMD EPYC).", "Together these used 32 vCPU-minutes."]}}